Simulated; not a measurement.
{"formula": "KSrCuBr4", "space_group": "P2_1/m", "property": "Bader charges", "method": {"name": "r²SCAN+rVV10, with Bader's analysis of the density", "program": "our DFT code", "known_error": "In our tests on over 100 crystals, our DFT code's and VASP's mean charges of an element differed by 0.01 e in the median, and by about 0.3 e at most, in perchlorates, where our DFT code's match a calculation with all the electrons."}, "notes": ["A Bader charge is not an oxidation state: in a salt it's usually smaller, and in an alloy it also counts how the atoms share the space.", "Our own script averages the atoms' charges, and gives any maximum of the density on a bond between two like atoms of a non-metal or metalloid to those atoms.", "The remaining notes are on the crystal's structure and ground state.", "r²SCAN binds monovalent Cu in halides too weakly against divalent Cu and the metal, by 0.3 to 0.5 eV for each Cu atom in our tests against measurement. So it makes the real CuCl, CuBr and CuI unstable, and halides with less Cu too stable.", "r²SCAN+rVV10 puts Cu's and Ag's filled d levels too high, so such a compound's gap is typically 1 to 2 eV too narrow, and can close."], "values": {"mean_charges_e": {"K": 0.86, "Sr": 1.59, "Cu": 0.48, "Br": -0.73}, "mean_basin_volumes_Å3": {"K": 22.0, "Sr": 19.4, "Cu": 14.9, "Br": 37.8}}, "structure": {"cell": {"a": 6.877, "b": 7.184, "c": 8.862, "beta": 108.63}, "sites": [["K", "2e", 0.2353, 0.25, 0.0558], ["Sr", "2e", 0.2348, 0.25, 0.559], ["Cu", "2e", 0.7673, 0.25, 0.6844], ["Br", "2e", 0.569, 0.25, 0.4046], ["Br", "2e", 0.5851, 0.25, 0.8742], ["Br", "4f", 0.0145, 0.5077, 0.7325]], "relaxed_in": "r²SCAN+rVV10", "starting_structure": "a calculated one from the Alexandria database"}, "ground_state": {"method": "r²SCAN+rVV10", "program": "our DFT code", "energy_above_hull_meV_per_atom": 29, "magnetic_order": "none"}, "run_times": {"this_property": ["Our DFT code, r²SCAN+rVV10 single point with Bader charges (14 atoms, 96 k-points): 7 s on 16 vCPUs (AMD EPYC)."]}}